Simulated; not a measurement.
{"formula": "Ba3ZrIr2O9", "space_group": "P6_3/mmc", "property": "electronic permittivity and Born charges", "method": {"name": "HSE06 perturbation theory, with the ions held, on the structure from r²SCAN", "program": "dft", "known_error": "In our tests of HSE06 on 19 crystals without moments, the electronic permittivity was typically 2% from the measured one, and at worst 35% too low."}, "notes": ["HSE06, or a U, can also open a gap in a crystal that is really a metal, and an insulator's response then doesn't apply to it.", "The indices and the reflectance, at normal incidence, hold well below the gap and above the vibrations, and the polarisability is by Clausius and Mossotti's relation. A single permittivity is a mean over directions, and the single index and the reflectance follow from the mean electronic permittivity. The principal indices are listed lowest first, and the birefringence is their spread.", "Tensors have x along a and y in the plane of a and b, and a Born tensor is that of the atom at its site's listed position, with a row for each direction of the field. An element's sites are numbered in the structure's order.", "The structure's stability wasn't tested in HSE06.", "The remaining notes are on the crystal's structure and ground state.", "The ground state's two gaps alone don't show whether spin–orbit coupling has inverted the bands."], "caution": "Some of these results are doubtful; see the notes after them.", "structure": {"cell": {"a": 5.81, "c": 14.306}, "sites": [["Ba", "2b", 0, 0, 0.25], ["Ba", "4f", "1/3", "2/3", 0.0939], ["Zr", "2a", 0, 0, 0], ["Ir", "4f", "1/3", "2/3", 0.664], ["O", "6h", 0.506, 0.012, 0.25], ["O", "12k", 0.1703, 0.3406, 0.583]], "relaxed_in": "r²SCAN", "starting_structure": "a calculated one from the Materials Project"}, "values": {"electronic_permittivity": 5.55, "refractive_index": 2.36, "principal_refractive_indices": [2.212, 2.212, 2.618], "birefringence": 0.405, "reflectance_below_the_gap": 0.163, "electronic_polarisability_Å3_per_formula_unit": 30.1, "electronic_permittivity_tensor": [[4.9, 0, 0], [0, 4.9, 0], [0, 0, 6.85]], "born_charges_e": [{"site": "Ba1", "mean": 2.62, "tensor": [[2.94, 0, 0], [0, 2.94, 0], [0, 0, 1.97]]}, {"site": "Ba2", "mean": 3.01, "tensor": [[3.0, 0, 0], [0, 3.0, 0], [0, 0, 3.04]]}, {"site": "Zr", "mean": 7.62, "tensor": [[7.01, 0, 0], [0, 7.01, 0], [0, 0, 8.85]]}, {"site": "Ir", "mean": 3.05, "tensor": [[2.83, 0, 0], [0, 2.83, 0], [0, 0, 3.5]]}, {"site": "O1", "mean": -1.63, "tensor": [[-1.0, 0, 0], [0, -2.58, 0], [0, 0, -1.32]]}, {"site": "O2", "mean": -2.91, "tensor": [[-1.6, 0, 0], [0, -3.81, -1.42], [0, -2.27, -3.32]]}]}, "ground_state": {"method": "r²SCAN", "program": "dft", "energy_above_hull_meV_per_atom": 0, "magnetic_order": "none"}, "notes_on_the_results": {"notes": ["The crystal has no gap in r²SCAN, and a separate run found one of 1.06 eV in HSE06. In our tests on eight semiconductors of Ru or Ir, HSE06's gaps were 0.3 eV wider than measured on average, and r²SCAN's were the nearer in six. Band gap in HSE06, with spin–orbit coupling: 1.18 eV, against 1.06 eV without it. With it the least direct gap is 1.50 eV.", "Where the gap without exact exchange is narrow or closed, as it is here, HSE06's electronic permittivity can be far off.", "Spin–orbit coupling may invert the bands, and these values, which leave it out, could then be far off.", "The remaining notes are on the crystal's structure and ground state.", "The ground state's bands, in r²SCAN, touch or overlap only slightly, and that functional can close a real gap."]}, "run_times": {"this_property": ["HSE06 single point (30 atoms, 32 k-points): 44 s on 16 vCPUs (Intel Xeon).", "HSE06 DFPT permittivity and Born charges with their ground state (30 atoms, 32 k-points, further k-points of its own for the field's response): 2.8 min on 32 vCPUs (Intel Xeon).", "Together these used 1.7 vCPU-hours."]}}